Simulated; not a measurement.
{"formula": "Sr3NiNb2O9", "space_group": "P-3m1", "property": "refractive index and optical absorption", "method": {"name": "r²SCAN+U by independent particles, moved to HSE06's gap, without excitons, local fields, phonons or spin–orbit coupling", "program": "dft", "known_error": "We have no test on magnets, and in our tests on 54 other crystals with direct gaps over 1.2 eV, it missed the refractive index measured below the gap by 3% on average."}, "notes": ["In a magnet one shift for all transitions is crude, and those within an ion's own shell, which colour many such crystals, are missing.", "The onsets share the error of HSE06's gap. In our tests on 44 magnetic insulators of 3d metals, HSE06 missed the measured gap, mostly an edge of absorption, by 0.7 eV on average, and was usually too wide.", "The remaining notes are on the crystal's structure and ground state.", "In our tests on oxides of divalent Mn or Ni, the gap in r²SCAN with a U was mostly too narrow, by up to 1.8 eV.", "r²SCAN+U can choose the wrong magnetic order, or give one to a crystal that really has none."], "caution": "Some of these results are doubtful; see the notes after them.", "structure": {"cell": {"a": 5.646, "c": 6.94}, "sites": [["Sr", "1a", 0, 0, 0], ["Sr", "2d", "1/3", "2/3", 0.3356], ["Ni", "1b", 0, 0, 0.5], ["Nb", "2d", "1/3", "2/3", 0.8194], ["O", "3e", 0.5, 0, 0], ["O", "6i", 0.1688, 0.8312, 0.6715]], "relaxed_in": "r²SCAN+U (U = 2.4 eV on Ni)", "starting_structure": "a calculated one, made by putting other elements into a structure from the Materials Project or the Crystallography Open Database and relaxing it with the learned potential PET-OMat"}, "values": {"refractive_index_at_long_wavelengths": 2.1, "electronic_permittivity": 4.42, "refractive_index_at_589_nm": 2.16, "refractive_index_at_589_nm_by_polarisation": {"across c": 2.16, "along c": 2.14}, "birefringence_at_long_wavelengths": 0.019, "birefringence_at_589_nm": 0.021, "abbe_number": 28, "onset_of_direct_absorption_at_1_per_μm_eV": 4.49, "onset_above_band_gap_eV": 0.41, "onset_of_direct_absorption_at_10_per_μm_eV": 5.05, "direct_absorption_at_589_nm_per_μm": 0, "efficiency_of_an_ideal_solar_cell_0.5_μm_thick_by_direct_absorption_percent": 0.0}, "ground_state": {"method": "r²SCAN+U", "program": "dft", "energy_above_hull_meV_per_atom": 0, "magnetic_order": "antiferromagnetic"}, "notes_on_the_results": {"notes": ["Every transition is moved up by 1.01 eV, which makes the least direct gap 4.28 eV, as in HSE06. The band gap in HSE06 is 4.07 eV, and without phonons nothing is absorbed between the two.", "The transition across r²SCAN+U's least direct gap is forbidden or nearly so: its Kane energy 2|p|²/m is under 0.01 eV. The first transition at that point whose mean Kane energy is 1 eV or more lies 1.16 eV higher.", "The polarisations' onsets lie close together: their spread, from where one reaches 1 per μm to where all do, is 0.05 eV.", "Up to 11 eV, the mean ε₂, smoothed by 0.1 eV, has peaks of 6.7 at 6.7 eV and 5.7 at 9.7 eV.", "The order of its spins splits polarisations that the given structure makes alike, so the spread of the onsets is unsure, and the birefringence may owe something to that order."]}, "run_times": {"this_property": ["HSE06 single point with band energies (30 atoms, 18 k-points, bands at 8 k-points, spin-polarised): 72 s on 16 vCPUs (AMD EPYC).", "r²SCAN+U single point with independent-particle optics, 2 runs (30 atoms, 144 k-points, spin-polarised): 2.1 min (1 k-point for the optics, 106 empty bands) and 47 min (145 empty bands, k·p interpolation between the k-points) on 16 vCPUs (AMD EPYC).", "Together these used 13 vCPU-hours."]}}